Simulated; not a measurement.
{"formula": "SrCaYRuO6", "space_group": "Pc", "property": "magnetic ground state among collinear orders", "method": {"name": "r²SCAN", "program": "dft", "known_error": "On insulators without a U in our tests, it told rightly whether a magnet has a net moment or is an antiferromagnet in 124 of 135, missed measured ordered moments by 0.4 μB on average, and gave an order to 9 of 22 that really have none. Its competing phases and elements may have used one too. Put on one zero, their energies agreed within 0.13 meV per atom in nine of ten, but about one magnetic run in fifty ended in another state."}, "notes": ["The moments are spins alone, and a site's is that within a sphere whose radius is about 0.4 of its atom's shortest bond. That holds only a third to three quarters of a 4d or 5d ion's spin.", "A label such as O1 counts that element's sites, in the structure's order."], "caution": "Some of these results are doubtful; see the notes after them.", "structure": {"cell": {"a": 5.656, "b": 5.798, "c": 9.804, "beta": 124.66}, "sites": [["Sr", "2a", 0, 0.21, 0], ["Ca", "2a", 0.4732, 0.3051, 0.5002], ["Y", "2a", 0.7402, 0.2457, 0.2508], ["Ru", "2a", 0.2392, 0.251, 0.7491], ["O", "2a", 0.014, 0.4519, 0.7938], ["O", "2a", 0.1139, 0.031, 0.3035], ["O", "2a", 0.3864, 0.4794, 0.1994], ["O", "2a", 0.4707, 0.0652, 0.6989], ["O", "2a", 0.5531, 0.2866, 0.9822], ["O", "2a", 0.9033, 0.2246, 0.5179]], "relaxed_in": "r²SCAN", "starting_structure": "a calculated one from the Materials Project"}, "values": {"magnetic_order": "antiferromagnetic", "kind_of_order_is_decided_in_this_method": true, "net_moment_μB_per_formula_unit": 0.0, "site_moments_μB": {"Ru": [1.6, -1.6], "O1": [0.11, -0.11], "O2": [0.1, -0.1], "O3": [0.1, -0.1], "O4": [0.11, -0.11], "O5": [0.11, -0.11], "O6": [0.1, -0.1]}, "list_of_orders": [{"order": "the ground state's order (spins opposed in all of the Ru–Ru pairs at 5.66 Å, half at 5.70 Å and all at 5.80 Å)", "energy_meV_per_magnetic_atom": -30}, {"order": "spins opposed in none of the Ru–Ru pairs at 5.66 Å, all at 5.70 Å and none at 5.80 Å", "energy_meV_per_magnetic_atom": -29}, {"order": "spins opposed in none of the Ru–Ru pairs at 5.66 Å, half at 5.70 Å and all at 5.80 Å", "energy_meV_per_magnetic_atom": -26}, {"order": "spins opposed in all of the Ru–Ru pairs at 5.66 Å, all at 5.70 Å and none at 5.80 Å", "energy_meV_per_magnetic_atom": -24}, {"order": "parallel spins", "energy_meV_per_magnetic_atom": 0}]}, "ground_state": {"method": "r²SCAN", "program": "dft", "energy_above_hull_meV_per_atom": 17}, "notes_on_the_results": {"notes": ["By their coarse meshes of k-points, the list's energies can be several meV off.", "Spins are opposed in all of the Ru–Ru pairs at 5.66 Å and in half at 5.70 Å. The spins form (110) layers 1.8 Å apart, two up and two down.", "This is the lowest state found from 13 collinear starts. The list's distances and energies, per Ru, are from rougher runs with fewer k-points, on the structure relaxed from parallel spins. With the full k-points, and relaxed only where that promised a gain, this state lies 29 meV per Ru below parallel spins. Relaxing this order promised next to no gain, so its structure is the one to which the parallel start relaxed. In rougher runs, whose k-points may differ, another magnetic order has nearly the lowest one's energy, and a gap in r²SCAN that is about 0.3 eV narrower. The list leaves out further states, from −21 up.", "Without a U, the gap in r²SCAN of a compound with moments on an open d shell can be several times too narrow.", "The ground state leaves out spin–orbit coupling, which is strong on Ru, and can change or remove the moments, and with them the order and any gap."]}}